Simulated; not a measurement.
{"formula": "BaNi3Sn2", "space_group": "P6_3/mmc", "property": "electric field gradients and quadrupole couplings", "method": {"name": "r²SCAN", "program": "our DFT code", "known_error": "In our tests on 74 crystals, 83 quadrupole couplings of various elements lay typically 10% from the measured ones, and within 25% four times in five, though small ones can be far off."}, "notes": ["The gradients are for atoms at rest. Vzz is the tensor's principal value of largest size. A coupling is the size of eQVzz/h, for the isotope's tabulated quadrupole moment Q (Stone, IAEA, INDC(NDS)-0833, 2021). A site's number counts its element's sites in the structure's order.", "Spin–orbit coupling is left out, which can move the gradients at and beside Sn. In our tests it moved some heavy elements' by next to nothing, and Bi's in Bi₂Se₃ by over half."], "caution": "Some of these results are doubtful; see the notes after them.", "structure": {"cell": {"a": 4.223, "c": 16.15}, "sites": [["Ba", "2b", 0, 0, 0.25], ["Ni", "2a", 0, 0, 0], ["Ni", "4f", "1/3", "2/3", 0.0577], ["Sn", "4f", "1/3", "2/3", 0.5965]], "relaxed_in": "r²SCAN", "starting_structure": "a guess, made by putting other elements into a known structure and scaling its cell"}, "values": {"sites": {"Ba": {"Vzz_1e21_V_per_m2": -7.35, "asymmetry": 0.0, "Vzz_axis": "along c", "isotope": "137Ba", "quadrupole_coupling_size_MHz": 41.9, "highest_NQR_line_MHz": 21.0}, "Ni1": {"Vzz_1e21_V_per_m2": null}, "Ni2": {"Vzz_1e21_V_per_m2": 1.27, "asymmetry": 0.0, "isotope": "61Ni", "quadrupole_coupling_size_MHz": 4.99, "highest_NQR_line_MHz": 2.49}, "Sn": {"Vzz_1e21_V_per_m2": -2.23, "asymmetry": 0.0}}}, "ground_state": {"method": "r²SCAN", "program": "our DFT code", "energy_above_hull_meV_per_atom": 77, "magnetic_order": "none"}, "notes_on_the_results": {"notes": ["In 10²¹ V/m², Vzz comes out as +0.13 (asymmetry 0.00) at Ni1. That isn't given as a value, since it changes much with the k-points.", "The gradient at Ni2 is less sure than the known error says. In our repeats of gradients over 0.3 × 10²¹ V/m² that passed our other checks, our DFT code's and VASP's sizes differed by over a quarter at 17 of 48 sites of Ni and 12 of 44 of Ir, against 4% of all others.", "At Ni2 and Sn, a coarser mesh of k-points may change the gradient by up to a quarter, or by 0.04 × 10²¹ V/m² where it is small."]}, "run_times": {"this_property": ["Our DFT code, r²SCAN single point with electric field gradients (12 atoms, 900 k-points): 12 s on 16 vCPUs (AMD EPYC).", "Our DFT code, r²SCAN single point with electric field gradients (12 atoms, 432 k-points): 20 s on 4 vCPUs (AMD EPYC).", "Together these used 4.5 vCPU-minutes."]}}